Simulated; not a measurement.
{"formula": "Y3MnS6", "space_group": "Cmc2_1", "property": "refractive index and optical absorption", "method": {"name": "r²SCAN by independent particles, moved to HSE06's gap, without excitons, local fields, phonons or spin–orbit coupling", "program": "dft", "known_error": "We have no test on magnets, and in our tests on 54 other crystals with direct gaps over 1.2 eV, it missed the refractive index measured below the gap by 3% on average."}, "notes": ["HSE06 can hold up moments and open a false gap in a compound that is really a metal, as many with one d electron or a mixed valence are.", "The onsets share the error of HSE06's gap. In our tests on 44 magnetic insulators of 3d metals, HSE06 missed the measured gap, mostly an edge of absorption, by 0.7 eV on average, and was usually too wide.", "The remaining notes are on the crystal's structure and ground state.", "r²SCAN can choose the wrong magnetic order, or give one to a crystal that really has none."], "caution": "Some of these results are doubtful; see the notes after them.", "values": {"refractive_index_at_long_wavelengths": 2.74, "electronic_permittivity": 7.5, "refractive_index_at_589_nm": 2.43, "refractive_index_at_589_nm_by_polarisation": {"along a": 2.52, "along b": 2.56, "along c": 2.26}, "birefringence_at_long_wavelengths": 0.432, "birefringence_at_589_nm": 0.33, "abbe_number": null, "onset_of_direct_absorption_at_1_per_μm_eV": 0.87, "onset_above_band_gap_eV": 0.04, "onset_of_direct_absorption_at_10_per_μm_eV": 1.43, "direct_absorption_at_589_nm_per_μm": 12, "efficiency_of_an_ideal_solar_cell_0.5_μm_thick_by_direct_absorption_percent": 24.7}, "structure": {"cell": {"a": 10.475, "b": 13.359, "c": 6.549}, "sites": [["Y", "4a", 0, 0.0983, 0], ["Y", "8b", 0.1809, 0.4024, 0.0779], ["Mn", "4a", 0, 0.2979, 0.6122], ["S", "4a", 0, 0.2786, 0.2604], ["S", "4a", 0, 0.4611, 0.7644], ["S", "8b", 0.1636, 0.0278, 0.2889], ["S", "8b", 0.1623, 0.233, 0.7971]], "relaxed_in": "r²SCAN", "starting_structure": "a calculated one from the Alexandria database"}, "ground_state": {"method": "r²SCAN", "program": "dft", "energy_above_hull_meV_per_atom": 83, "magnetic_order": "antiferromagnetic"}, "notes_on_the_results": {"notes": ["Every transition is moved up by 0.63 eV, which makes the least direct gap 0.85 eV, as in HSE06. That is also its band gap, to within 0.02 eV.", "The transition across r²SCAN's least direct gap is forbidden or nearly so: its Kane energy 2|p|²/m is under 0.01 eV. No transition at that point up to 3.0 eV higher has a mean Kane energy of 1 eV.", "The polarisations' onsets lie close together: their spread, from where one reaches 1 per μm to where all do, is 0.04 eV.", "Up to 8 eV, the mean ε₂, smoothed by 0.1 eV, has peaks of 3.6 at 1.9 eV, 5.9 at 4.7 eV and 8.4 at 6.9 eV.", "Light of 589 nm lies above the direct gap, so the index there is the real part of a complex one, which we haven't tested and which can change fast with the wavelength. The mean index doesn't rise from 656 nm to 486, where it is 2.75 and 2.38, so it has no Abbe number.", "Sunlight (AM1.5G) offers 52.7 mA/cm² above the band gap of 0.83 eV, of which a film 500 nm thick on a mirror, with no reflection at its front, absorbs 48.9. With only the radiative loss of a perfect absorber with that gap, a film's efficiency would be 24.7%. That is as uncertain as the absorption near the edge.", "The shift exceeds the gap that it corrects, so the strength of the absorption near the edge is uncertain. Where that absorption is strong, the index is uncertain too, even at long wavelengths. In a magnet one shift for all transitions is crude, and those within an ion's own shell, which colour many such crystals, are missing.", "The order of its spins splits polarisations that the given structure makes alike, so the spread of the onsets is unsure, and the birefringence may owe something to that order.", "The remaining notes are on the crystal's structure and ground state.", "Calculated moments can open a gap as narrow as this crystal's in one that is really a metal, as r²SCAN's do in TaSe₂, though a real gap may also be wider."]}, "run_times": {"this_property": ["HSE06 single point with band energies, 3 runs (40 atoms, 9 k-points, spin-polarised): from 3.0 min (bands at 9 k-points) to 4.7 min (bands at 16 k-points) on 32 vCPUs (AMD EPYC), summing to 11 min.", "PBEsol+U single point, 2 runs (40 atoms, 4 k-points, spin-polarised): 22 to 28 s each on 4 vCPUs (AMD EPYC).", "PBEsol+U search for the lowest filling of the orbitals (40 atoms, 4 k-points, spin-polarised, light settings): 84 s on 4 vCPUs (AMD EPYC).", "r²SCAN single point with independent-particle optics (40 atoms, 126 k-points, 417 bands, k·p interpolation between the k-points, spin-polarised): 7.7 min on 32 vCPUs (AMD EPYC).", "r²SCAN single point with independent-particle optics (40 atoms, 126 k-points, 1 k-point for the optics, 129 empty bands, spin-polarised): 26 min on 16 vCPUs (AMD EPYC).", "Together these used 17 vCPU-hours."]}}